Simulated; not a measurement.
{"formula": "As2S3", "space_group": "P2_1/c", "property": "an insulator's gap by self-consistent GW, the same whatever the starting functional", "method": {"name": "QSGW, starting from the crystal as relaxed in r²SCAN+rVV10", "program": "VASP 6.6.1; our DFT code", "as_run": ["QSGW, by VASP on top of our DFT code's G₀W₀, on the structure that r²SCAN+rVV10 relaxed in our DFT code, without spin–orbit coupling or phonons. Starting from HSE06, the levels and orbitals are iterated in both G and the screening."], "by_quantity": ["band gap, least direct gap: QSGW"], "in_general": "Quasiparticle self-consistent GW iterates the levels and orbitals until they reproduce themselves, so it doesn't depend on the starting functional. Its screening lacks the attraction between electrons and holes and is too weak, so its gaps were 0.55 eV wider than measured ones on average over 154 crystals (Großmann and colleagues, 2025). Spin–orbit coupling and phonons, which both narrow gaps, are left out. Our DFT code calculates the first step and VASP the further cycles. Our own scripts extrapolate the first step in plane waves and k-points, add the cycles' change, corrected for their coarse mesh, and interpolate onto denser bands."}, "notes": ["QSGW, by VASP on top of our DFT code's G₀W₀, on the structure that r²SCAN+rVV10 relaxed in our DFT code, without spin–orbit coupling or phonons. Starting from HSE06, the levels and orbitals are iterated in both G and the screening."], "values": {"band_gap_by_QSGW_in_eV": 3.4, "least_direct_gap_by_QSGW_in_eV": 3.61}, "structure": {"cell": {"a": 4.28, "b": 9.634, "c": 12.196, "beta": 110.06}, "sites": [["As", "4e", 0.0988, 0.3074, 0.2342], ["As", "4e", 0.3759, 0.179, 0.0129], ["S", "4e", 0.0572, 0.706, 0.1224], ["S", "4e", 0.1669, 0.1027, 0.1516], ["S", "4e", 0.3868, 0.6222, 0.9006]], "relaxed_in": "r²SCAN+rVV10", "starting_structure": "a measured one from the Crystallography Open Database"}, "notes_on_the_results": {"notes": ["Band gap by QSGW: 3.40 eV, indirect, from the zone-boundary point k = (0.5, 0, 0) to a point near k = (0.07, 0.29, −0.31). The least direct gap is 3.61 eV, at Γ. Here k is in the reciprocal axes of the conventional cell.", "Between the two edge states HSE06 gives a gap of 2.72 eV, one step of GW from it gives 3.20 and QSGW gives 3.40."], "on_the_method": {"caveats": ["The numerical error is about ±0.10 eV, its largest part from the first step's extrapolations."], "uncertainty_of_the_calculation": {"band gap": "0.1 eV"}}}, "run_times": {"this_calculation": ["Our DFT code, G₀W₀@HSE06 quasiparticle energies with their ground state, 2 runs (20 atoms, 1,168 bands, 100 eV screening cutoff): 16 min (8 k-points) and 4.9 h (12 k-points) on 16 vCPUs (AMD EPYC).", "Our DFT code, G₀W₀@r²SCAN quasiparticle energies with their ground state, 2 runs (20 atoms, 2 k-points): 4.1 min (1,168 bands, 100 eV screening cutoff) and 23 min (1,250 bands, 105 eV screening cutoff) on 4 vCPUs (Intel Xeon).", "Our DFT code, G₀W₀@r²SCAN quasiparticle energies with their ground state (20 atoms, 2 k-points, 2,369 bands, 165 eV screening cutoff): 5.5 min on 16 vCPUs (Intel Xeon).", "Our DFT code, G₀W₀@r²SCAN quasiparticle energies with their ground state (20 atoms, 2 k-points, 4,592 bands, 260 eV screening cutoff): 13 min on 60 vCPUs (AMD EPYC).", "Our DFT code, r²SCAN+rVV10 single point with band energies, 2 runs (20 atoms, 20 k-points): 25 s (bands at 1 k-point) and 41 s (bands at 6 k-points) on 4 vCPUs."]}}